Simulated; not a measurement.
{"formula": "ScMn3Ni8", "space_group": "P3m1", "property": "electric field gradients and quadrupole couplings", "method": {"name": "r²SCAN", "program": "our DFT code", "known_error": "In our tests on 74 crystals, none a known magnet or with a U, 83 quadrupole couplings lay typically 10% from the measured ones, but small ones can be far off, and in four salts with nearly degenerate d orbitals Fe's Mössbauer splittings were mostly 1.6 to 3 times too large."}, "notes": ["The gradients are for atoms at rest. Vzz is the tensor's principal value of largest size. A coupling is the size of eQVzz/h, for the isotope's tabulated quadrupole moment Q (Stone, IAEA, INDC(NDS)-0833, 2021). A site's number counts its element's sites in the structure's order.", "The gradient at Ni1, Ni2, Ni3 and Ni4 is less sure than the known error says. In our repeats of gradients over 0.3 × 10²¹ V/m² that passed our other checks, our DFT code's and VASP's sizes differed by over a quarter at 17 of 48 sites of Ni and 12 of 44 of Ir, against 4% of all others.", "The gradients are those of the magnetic state, whose order, uneven filling of the orbitals or slight distortion can give a site a gradient or an asymmetry that the structure's symmetry forbids. Where it makes a site's atoms differ, the largest is given. An NQR line leaves out the hyperfine field of that order, which would split it.", "The remaining notes are on the crystal's structure and ground state.", "r²SCAN can give a metal moments that are too large, or that the real one lacks, and can choose the wrong order."], "caution": "Some of these results are doubtful; see the notes after them.", "structure": {"cell": {"a": 4.721, "c": 7.689}, "sites": [["Sc", "1a", 0, 0, 0], ["Mn", "1a", 0, 0, 0.3795], ["Mn", "1b", "1/3", "2/3", 0.4965], ["Mn", "1b", "1/3", "2/3", 0.8557], ["Ni", "1c", "2/3", "1/3", 0.4312], ["Ni", "1c", "2/3", "1/3", 0.9322], ["Ni", "3d", 0.4969, 0.5031, 0.1865], ["Ni", "3d", 0.8353, 0.1647, 0.6795]], "relaxed_in": "r²SCAN", "starting_structure": "a calculated one from the Alexandria database"}, "values": {"sites": {"Sc": {"Vzz_1e21_V_per_m2": -0.06, "asymmetry": 0.0, "Vzz_axis": "along c (towards a neighbouring Mn)", "isotope": "45Sc", "quadrupole_coupling_size_MHz": 0.339, "highest_NQR_line_MHz": 0.073}, "Mn1": {"Vzz_1e21_V_per_m2": -0.04}, "Mn2": {"Vzz_1e21_V_per_m2": -0.39, "asymmetry": 0.0, "isotope": "55Mn", "quadrupole_coupling_size_MHz": 3.13, "highest_NQR_line_MHz": 0.94}, "Mn3": {"Vzz_1e21_V_per_m2": -0.11, "asymmetry": 0.0, "isotope": "55Mn", "quadrupole_coupling_size_MHz": 0.847, "highest_NQR_line_MHz": 0.254}, "Ni1": {"Vzz_1e21_V_per_m2": 1.26, "asymmetry": 0.0, "isotope": "61Ni", "quadrupole_coupling_size_MHz": 4.94, "highest_NQR_line_MHz": 2.47}, "Ni2": {"Vzz_1e21_V_per_m2": -0.14, "asymmetry": 0.0, "isotope": "61Ni", "quadrupole_coupling_size_MHz": 0.544, "highest_NQR_line_MHz": 0.272}, "Ni3": {"Vzz_1e21_V_per_m2": -2.85, "asymmetry": 0.48, "isotope": "61Ni", "quadrupole_coupling_size_MHz": 11.2, "highest_NQR_line_MHz": 5.79}, "Ni4": {"Vzz_1e21_V_per_m2": -2.35, "asymmetry": 0.62, "isotope": "61Ni", "quadrupole_coupling_size_MHz": 9.2, "highest_NQR_line_MHz": 4.89}}}, "ground_state": {"method": "r²SCAN", "program": "our DFT code", "energy_above_hull_meV_per_atom": 48, "magnetic_order": "ferromagnetic"}, "notes_on_the_results": {"notes": ["At Sc, a coarser mesh of k-points changes the gradient by 14%.", "At Mn1, Mn2, Mn3, Ni1, Ni2, Ni3 and Ni4, a coarser mesh of k-points may change the gradient by up to a quarter, or by 0.04 × 10²¹ V/m² where it is small.", "At Mn1 the asymmetry comes out as 0.00, and 55Mn's coupling and highest NQR line as 0.308 and 0.092 MHz. Only Vzz is given as a value, and it shows only that the gradient is near zero, since in a metal so small a one may be mostly the k-mesh's noise."]}, "run_times": {"this_property": ["Our DFT code, r²SCAN single point with electric field gradients, 2 runs (12 atoms, spin-polarised): 37 s (756 k-points) and 3.0 min (1,728 k-points) on 16 vCPUs."]}}